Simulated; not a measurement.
{"formula": "Pt2In14Ga3O8F15", "space_group": "R-3", "property": "orbital make-up of the electronic states", "method": {"name": "r²SCAN, with Löwdin's projections of the states", "program": "our DFT code", "known_error": "In our tests on 61 crystals, our DFT code and VASP agreed within 0.05 eV on a centre and 1 point on a share nine times in ten, but another choice of orbitals often changes a share by 10 to 60% of itself, and typically moves a centre by 0.1 eV, or by 0.3 for an early metal's d and 0.7 for a metal's p."}, "notes": ["Our DFT code projects the states on free atoms' orbitals, made orthogonal by Löwdin's method, and our own script averages over energy, so counts and shares are approximate.", "A shell's centre is the mean energy of the middle 80% of its filled states, over all its element's atoms, and its marks are the means around their 10% and 90% points. Its count includes its share of the bonds, so a formally empty shell has one too.", "What a shell has below the lowest energy that is counted, as in the 2s bands of N, O and F, is left out, so its count can be short.", "Energies are from the valence-band top, and states are counted down to −12 eV, or −17 for In 5s and Ga 4s. A shell may have gaps between its marks, so its centre is a mean and needn't be a level. Weight in a distant band can pull a mark far out, and the centre too.", "The shares of the highest filled and the lowest empty state are means over any states that are degenerate with them. Those within 0.3 eV can differ, since a flatter band nearby can outweigh that state.", "The rest of the states lies in shells that aren't named, such as most elements' outer s, or in no orbital, as between the atoms. Most metals' empty p shells aren't projected on, so their neighbours' counts and shares take in part of that weight.", "These states are calculated without spin–orbit coupling, which would split In 5p and Pt 5d.", "The remaining notes are on the crystal's structure and ground state.", "In our tests on compounds of Rh, Ir, Pd, Pt or Au with oxygen or a halogen, the gap in r²SCAN was typically 30 to 50% narrower than HSE06's, which may itself be too wide."], "values": {"filled_shells": {"Pt 5d": {"electrons_per_atom": 8.9, "centre_eV": -2.41, "lower_mark_eV": -3.6, "upper_mark_eV": -2.0}, "In 5s": {"electrons_per_atom": 1.1, "centre_eV": -3.25, "lower_mark_eV": -6.8, "upper_mark_eV": -0.2}, "In 5p": {"electrons_per_atom": 0.9, "centre_eV": -3.1, "lower_mark_eV": -5.9, "upper_mark_eV": -0.1}, "Ga 4s": {"electrons_per_atom": 0.5, "centre_eV": -6.74, "lower_mark_eV": -8.2, "upper_mark_eV": -4.9}, "Ga 4p": {"electrons_per_atom": 0.7, "centre_eV": -4.65, "lower_mark_eV": -6.6, "upper_mark_eV": -2.7}, "O 2p": {"electrons_per_atom": 4.9, "centre_eV": -3.37, "lower_mark_eV": -6.0, "upper_mark_eV": -1.6}, "F 2p": {"electrons_per_atom": 5.5, "centre_eV": -4.57, "lower_mark_eV": -6.4, "upper_mark_eV": -3.3}}, "shares_within_0.3_eV_of_the_valence_band_top_percent": {"In 5p": 35, "In 5s": 30, "O 2p": 23, "F 2p": 7, "Pt 5d": 1, "the rest": 4}, "shares_within_0.3_eV_of_the_conduction_band_bottom_percent": {"In 5s": 50, "Pt 5d": 12, "In 5p": 10, "Ga 4p": 6, "F 2p": 5, "O 2p": 5, "the rest": 12}, "shares_of_the_highest_filled_state_percent": {"In 5p": 38, "In 5s": 28, "O 2p": 23, "F 2p": 6, "Pt 5d": 1, "the rest": 4}, "shares_of_the_lowest_empty_state_percent": {"In 5s": 50, "Pt 5d": 13, "In 5p": 10, "Ga 4p": 7, "F 2p": 5, "O 2p": 4, "the rest": 12}}, "structure": {"cell": {"a": 7.112, "c": 45.682}, "sites": [["Pt", "6c", 0, 0, 0.1032], ["In", "6c", 0, 0, 0.3502], ["In", "18f", 0.0051, 0.4735, 0.4038], ["In", "18f", 0.0062, 0.5016, 0.1965], ["Ga", "3a", 0, 0, 0], ["Ga", "6c", 0, 0, 0.2001], ["O", "6c", 0, 0, 0.241], ["O", "18f", 0.0502, 0.5259, 0.8527], ["F", "3b", 0, 0, 0.5], ["F", "6c", 0, 0, 0.4457], ["F", "18f", 0.0143, 0.4786, 0.9479], ["F", "18f", 0.093, 0.6139, 0.643]], "relaxed_in": "r²SCAN", "starting_structure": "a calculated one from the Materials Project"}, "ground_state": {"method": "r²SCAN", "program": "our DFT code", "energy_above_hull_meV_per_atom": 0, "magnetic_order": "none"}, "run_times": {"this_property": ["Our DFT code, r²SCAN single point with density of states (42 atoms, 4×4×4 k-mesh, 9×9×9 k-mesh for the density of states): 3.1 min on 16 vCPUs (AMD EPYC)."]}}